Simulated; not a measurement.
{"formula": "Sc12Cu5Bi", "space_group": "Immm", "property": "Bader charges", "method": {"name": "r²SCAN, with Bader's analysis of the density", "program": "our DFT code", "known_error": "In our tests on over 100 crystals, our DFT code's and VASP's mean charges of an element differed by 0.01 e in the median, and by about 0.3 e at most, in perchlorates, where our DFT code's match a calculation with all the electrons."}, "notes": ["Sites are numbered by element in the order of the structure's list, and are given only where an element's atoms differ by 0.05 e or more.", "A Bader charge is not an oxidation state: in a salt it's usually smaller, and in an alloy it also counts how the atoms share the space.", "Our own script averages the atoms' charges, and gives any maximum of the density on a bond between two like atoms of a non-metal or metalloid to those atoms.", "Electrons between the atoms, as in an electride, count as an atom's unless the density has a maximum there.", "The values leave out spin–orbit coupling."], "caution": "The crystal's structure or ground state is in some doubt; see the notes after the results.", "values": {"mean_charges_e": {"Sc": 1.1, "Cu": -2.22, "Bi": -2.13}, "charges_of_unlike_sites_e": {"Sc1": 1.18, "Sc2": 0.84, "Sc3": 1.29, "Cu1": -2.4, "Cu2": -2.13, "Cu3": -2.22}, "mean_basin_volumes_Å3": {"Sc": 16.0, "Cu": 27.9, "Bi": 43.6}}, "structure": {"cell": {"a": 8.89, "b": 8.902, "c": 9.472}, "sites": [["Sc", "8l", 0, 0.2996, 0.3152], ["Sc", "8m", 0.2005, 0, 0.2214], ["Sc", "8n", 0.1787, 0.2792, 0], ["Cu", "2a", 0, 0, 0], ["Cu", "4e", 0.3611, 0, 0], ["Cu", "4j", 0.5, 0, 0.3751], ["Bi", "2c", 0.5, 0.5, 0]], "relaxed_in": "r²SCAN", "starting_structure": "a calculated one from the Alexandria database"}, "ground_state": {"method": "r²SCAN", "program": "our DFT code", "energy_above_hull_meV_per_atom": 39, "magnetic_order": "ferromagnetic", "kind_of_order_is_decided_in_this_method": false}, "notes_on_the_results": {"notes": ["The remaining notes are on the crystal's structure and ground state.", "The magnetic order is undecided, since the lowest states are too close to rank with confidence. DFT often gives a metal weak moments that the real one lacks, so this one's may not be real."]}, "run_times": {"this_property": ["Our DFT code, r²SCAN single point with Bader charges (18 atoms, 256 k-points, spin-polarised): 65 s on 16 vCPUs (AMD EPYC)."]}}